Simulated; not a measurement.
{"formula": "Ca3Pd2Al3", "space_group": "Pnma", "property": "orbital make-up of the electronic states", "method": {"name": "r²SCAN, with Löwdin's projections of the states", "program": "our DFT code", "known_error": "In our tests on 61 crystals, our DFT code and VASP agreed within 0.05 eV on a centre and 1 point on a share nine times in ten, but another choice of orbitals often changes a share by 10 to 60% of itself, and typically moves a centre by 0.1 eV, or by 0.3 for an early metal's d and 0.7 for a metal's p."}, "notes": ["Our DFT code projects the states on free atoms' orbitals, made orthogonal by Löwdin's method, and our own script averages over energy, so counts and shares are approximate.", "A shell's centre is the mean energy of the middle 80% of its filled states, over all its element's atoms, and its marks are the means around their 10% and 90% points. Its count includes its share of the bonds, so a formally empty shell has one too.", "Energies are from the Fermi level, and states are counted down to −12 eV, or −17 for Al 3p. A shell may have gaps between its marks, so its centre is a mean and needn't be a level. Weight in a distant band can pull a mark far out, and the centre too.", "Densities of states are of both spins, and are converged to about 5%, except beside narrow peaks and in dips. Those at the Fermi level are averaged over about 0.1 eV, so beside a steep edge they take in its tail.", "The rest of the states lies in shells that aren't named, such as most elements' outer s, or in no orbital, as between the atoms. Most metals' empty p shells aren't projected on, so their neighbours' counts and shares take in part of that weight.", "The empty d shell of Ca is projected on for the shares, and not for the counts.", "The d shell of Ca is wide enough to take in part of the neighbours' states, so its weight at the Fermi level can be too high."], "structure": {"cell": {"a": 8.014, "b": 15.323, "c": 5.904}, "sites": [["Ca", "4c", 0.1868, 0.25, 0.1156], ["Ca", "8d", 0.0369, 0.1096, 0.6124], ["Pd", "8d", 0.1203, 0.6017, 0.8818], ["Al", "4c", 0.3405, 0.25, 0.5944], ["Al", "8d", 0.1701, 0.0367, 0.1074]], "relaxed_in": "r²SCAN", "starting_structure": "a calculated one from the Alexandria database"}, "values": {"filled_shells": {"Pd 4d": {"electrons_per_atom": 9.4, "centre_eV": -3.65, "lower_mark_eV": -4.6, "upper_mark_eV": -2.7}, "Al 3p": {"electrons_per_atom": 2.6, "centre_eV": -2.08, "lower_mark_eV": -4.8, "upper_mark_eV": -0.3}}, "states_at_the_fermi_level_per_eV_per_atom": 0.48, "mean_states_per_eV_per_atom_in_ranges_from_the_fermi_level": {"−1.5 to 0 eV": 0.48, "−0.3 to 0 eV": 0.53, "0 to 0.3 eV": 0.52, "0 to 1.5 eV": 0.57}, "shares_at_the_fermi_level_percent": {"Al 3p": 50, "Ca 3d": 29, "Pd 4d": 9, "the rest": 13}, "states_at_the_fermi_level_per_eV_per_atom_of_its_element": {"Ca 3d": 0.37, "Pd 4d": 0.17, "Al 3p": 0.63}}, "ground_state": {"method": "r²SCAN", "program": "our DFT code", "energy_above_hull_meV_per_atom": 52, "magnetic_order": "none"}, "notes_on_the_results": {"notes": ["Within 1.5 eV of the Fermi level the density of states, per eV and atom and averaged over about 0.1 eV, is highest (0.68) at +0.70 eV. Within 1.5 eV of the Fermi level it is lowest (0.36) at the lower end of that range."]}, "run_times": {"this_property": ["Our DFT code, r²SCAN single point with density of states, 2 runs (32 atoms, 90 k-points, 440-point k-mesh for the density of states): 2.7 to 2.9 min each on 16 vCPUs (Intel Xeon).", "Of these, the runs added for the analysis of the shells (methods run: r²SCAN) used 43 vCPU-minutes.", "Of these, the runs added for the analysis of the Fermi level (methods run: r²SCAN) used 47 vCPU-minutes.", "A calculation may also rest on runs that weren't added for it."]}}